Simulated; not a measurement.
{"formula": "C3H4ON2S", "space_group": "P-1", "property": "Bader charges", "method": {"name": "r²SCAN+rVV10, with Bader's analysis of the density", "program": "our DFT code", "known_error": "In our tests on over 100 crystals, our DFT code's and VASP's mean charges of an element differed by 0.01 e in the median, and by about 0.3 e at most, in perchlorates, where our DFT code's match a calculation with all the electrons."}, "notes": ["Sites are numbered by element in the order of the structure's list, and are given only where an element's atoms differ by 0.05 e or more.", "A Bader charge is not an oxidation state: in a salt it's usually smaller, and in an alloy it also counts how the atoms share the space.", "Our own script averages the atoms' charges, and gives any maximum of the density on a bond between two like atoms of a non-metal or metalloid to those atoms.", "The remaining notes are on the crystal's structure and ground state.", "In a crystal of molecules, the gap in r²SCAN+rVV10 was typically 35 to 45% narrower than by G₀W₀ in our tests."], "values": {"mean_charges_e": {"C": 0.85, "H": 0.32, "O": -1.24, "N": -1.31, "S": 0.05}, "charges_of_unlike_sites_e": {"C1": 0.69, "C2": 0.34, "C3": 1.53, "H1": 0.11, "H2": 0.54, "H3": 0.5, "H4": 0.11}, "mean_basin_volumes_Å3": {"C": 6.7, "H": 4.1, "O": 16.4, "N": 13.0, "S": 29.7}}, "structure": {"cell": {"a": 3.851, "b": 6.462, "c": 9.109, "alpha": 103.03, "beta": 98.09, "gamma": 93.44}, "sites": [["C", "2i", 0.1046, 0.0287, 0.2926], ["C", "2i", 0.0817, 0.3319, 0.7913], ["C", "2i", 0.276, 0.2071, 0.8933], ["H", "2i", -0.0645, 0.4503, 0.8566], ["H", "2i", 0.2447, 0.8779, 0.8806], ["H", "2i", 0.303, 0.8128, 0.4133], ["H", "2i", 0.2621, 0.4167, 0.7372], ["O", "2i", 0.4936, 0.7264, -0.0039], ["N", "2i", 0.1489, 0.8352, 0.3178], ["N", "2i", 0.1428, -0.0008, 0.8376], ["S", "2i", 0.3042, 0.2637, 0.3921]], "relaxed_in": "r²SCAN+rVV10", "starting_structure": "a measured one from the Crystallography Open Database"}, "ground_state": {"method": "r²SCAN+rVV10", "program": "our DFT code", "energy_above_hull_meV_per_atom": 120, "magnetic_order": "none"}, "notes_on_the_results": {"notes": ["The remaining notes are on the crystal's structure and ground state.", "Its volume ends 6% smaller than in the measured structure from which it began. The calculation leaves out thermal and zero-point expansion."]}, "run_times": {"this_property": ["Our DFT code, r²SCAN+rVV10 single point with Bader charges (22 atoms, 200 k-points): 14 s on 16 vCPUs (AMD EPYC)."]}}